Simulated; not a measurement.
{"formula": "Y4Co2Zn3", "space_group": "P2/m", "property": "magnetic moments under pressure", "method": {"name": "r²SCAN, from cells of slightly less and more volume with the shape and atoms relaxed, at 0 K", "program": "dft", "known_error": "In our tests of r²SCAN on three strongly magnetic metals, the net moment's fall with pressure was within 12% of the measured one in two of them, but three times too small in YFe₂, and in 29 crystals whose d ln m/d ln V was 1 or more, another meta-GGA found no magnetic order in half, and typically differed by a factor of two in the rest."}, "notes": ["The remaining notes are on the crystal's structure and ground state.", "r²SCAN puts the magnetic metals Cr, Fe and Co too low in energy beside many of their compounds, so one that has been made can seem unstable, most of all where that element is among its competing phases.", "r²SCAN can give a metal moments that are too large, or that the real one lacks, and can choose the wrong order."], "values": {"log_moment_slope_with_log_volume": 1.28, "hydrostatic_bulk_modulus_GPa": 64.2}, "structure": {"cell": {"a": 7.076, "b": 3.56, "c": 7.682, "beta": 106.11}, "sites": [["Y", "2m", 0.0797, 0, 0.7188], ["Y", "2m", 0.3895, 0, 0.2098], ["Co", "2n", 0.346, 0.5, 0.9018], ["Zn", "1b", 0, 0.5, 0], ["Zn", "2n", 0.3075, 0.5, 0.5218]], "relaxed_in": "r²SCAN", "starting_structure": "a calculated one from the Open Quantum Materials Database"}, "ground_state": {"method": "r²SCAN", "program": "dft", "energy_above_hull_meV_per_atom": 59, "magnetic_order": "ferromagnetic"}, "notes_on_the_results": {"notes": ["With 2% less and more volume (steps of 0.02 in ln V), and the shape and atoms relaxed, in the same magnetic order, the pressure changes by +1.34 and −1.23 GPa, which is a bulk modulus of 64.2 GPa. Each 1% of volume changes a by 0.35%, b by 0.34% and c by 0.31%, and the angles too.", "The integral of the spin density's size, which is 0.44 μB per atom, changes by −2.60% when squeezed and by +2.53% when stretched, so d ln m/d ln V is 1.28. The net moment changes by −0.021 and +0.018 μB per formula unit."]}, "run_times": {"this_property": ["r²SCAN relaxation in a fixed cell, 7 runs (9 atoms, 504 k-points, spin-polarised): from 42 s (3 steps) to 60 s (4 steps) on 16 vCPUs (AMD EPYC), summing to 6.2 min."]}}